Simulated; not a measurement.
{"formula": "C14H11N3O4", "space_group": "P2_1", "property": "effective masses", "method": {"name": "r²SCAN+rVV10 without spin–orbit coupling or phonons, as the bare bands' conductivity masses, averaged over each edge's carriers at 300 K", "program": "The DFT code and BoltzTraP2 26.3.1", "known_error": "We have no test on crystals of molecules or on bands as narrow as its electrons', whose masses depend strongly on the functional, and whose real carriers often hop as small polarons."}, "notes": ["A carrier's mass is the harmonic mean over directions.", "The distance to the next band is the least at one k-point, among the states within 0.1 eV of the edge.", "A density-of-states mass gives the effective density of states at 300 K, and can lie under the conductivity mass where a band isn't parabolic.", "Values are capped at 50 mₑ. A heavier mass is only rough, and the interpolation's noise can make it far too light.", "Coordinates of k are in the reciprocal axes of the conventional cell.", "The remaining notes are on the crystal's structure and ground state.", "In a crystal of molecules, the gap in r²SCAN+rVV10 was typically 35 to 45% narrower than by G₀W₀ in our tests."], "values": {"electron_mass_mₑ": 5.7, "electron_masses_by_direction_mₑ": {"along a": 3.2, "along b": 4.8, "along c": "over 50"}, "electron_density_of_states_mass_mₑ": 5.0, "effective_density_of_conduction_states_at_300_K_per_cm3": 2.8e+20, "conduction_bottom_at": "zone-boundary point k = (0, 0, 0.5)", "distance_to_the_next_conduction_band_eV": 0.0, "hole_mass_mₑ": 2.8, "hole_masses_by_direction_mₑ": {"along a": 0.95, "along b": "over 50", "along c": "over 50"}, "hole_density_of_states_mass_mₑ": 6.8, "effective_density_of_valence_states_at_300_K_per_cm3": 4.5e+20, "valence_top_at": "zone-boundary point k = (0.5, 0, 0)", "distance_to_the_next_valence_band_eV": 0.0}, "structure": {"cell": {"a": 4.883, "b": 10.629, "c": 11.653, "beta": 88.92}, "sites": [["C", "2a", 0.0267, 0, 0.4186], ["C", "2a", 0.0258, 0.7704, 0.302], ["C", "2a", 0.0574, 0.1893, 0.1436], ["C", "2a", 0.093, 0.3404, 0.2912], ["C", "2a", 0.094, 0.5872, 1.0061], ["C", "2a", 0.1562, 0.3646, 0.7287], ["C", "2a", 0.1559, 0.4786, 0.6693], ["C", "2a", 0.1898, 0.2304, 0.2411], ["C", "2a", 0.128, 0.9072, 0.7544], ["C", "2a", 0.163, 0.7562, 0.9026], ["C", "2a", 0.2041, 0.7933, 0.3909], ["C", "2a", 0.2104, 0.9072, 0.4495], ["C", "2a", 0.2595, 0.8667, 0.8523], ["C", "2a", 0.3503, 0.3441, 0.8262], ["H", "2a", 0.0335, 0.0902, 0.4615], ["H", "2a", 0.0282, 0.6816, 0.257], ["H", "2a", 0.1124, 0.5169, 0.0721], ["H", "2a", 0.1913, 0.3757, 0.3672], ["H", "2a", 0.2386, 0.0148, 0.089], ["H", "2a", 0.1999, 0.9922, 0.7122], ["H", "2a", 0.2989, 0.5509, 0.6943], ["H", "2a", 0.3585, 0.1787, 0.2769], ["H", "2a", 0.3566, 0.9227, 0.5166], ["H", "2a", 0.4191, 0.7127, 0.0527], ["H", "2a", 0.4299, 0.9179, 0.8876], ["O", "2a", 0.3539, 0.2345, 0.8685], ["O", "2a", 0.4005, 0.5971, 0.3678], ["O", "2a", 0.4638, 0.213, 0.4915], ["O", "2a", 0.4901, 0.4361, 0.8583], ["N", "2a", 0.0928, 0.0838, 0.0757], ["N", "2a", 0.2502, 0.6886, 0.9963], ["N", "2a", 0.3936, 0.6946, 0.4243]], "relaxed_in": "r²SCAN+rVV10", "starting_structure": "a measured one from the Crystallography Open Database"}, "ground_state": {"method": "r²SCAN+rVV10", "program": "dft", "energy_above_hull_meV_per_atom": 298, "magnetic_order": "none"}, "notes_on_the_results": {"notes": ["Electrons, whose edge lies at the zone-boundary point k = (0, 0, 0.5): 3.16 mₑ along a, 4.76 along b and 360 along c, with a harmonic mean of 5.66. Their density-of-states mass, with all bands and valleys, is 4.97 mₑ. At the edge's own wavevector, the next band lies 0.17 eV higher. Among the states within 0.1 eV of the edge, that vertical distance falls to zero.", "Holes, whose edge lies at the zone-boundary point k = (0.5, 0, 0): 0.95 mₑ along a, 93 along b and 94 along c, with a harmonic mean of 2.79. Their density-of-states mass, with all bands and valleys, is 6.84 mₑ. At the edge's own wavevector, the next band lies 0.03 eV lower. Among the states within 0.1 eV of the edge, that vertical distance falls to zero.", "The remaining notes are on the crystal's structure and ground state.", "Its volume ends 8% smaller and its cell's c ends 7% shorter than in the measured structure from which it began. The calculation leaves out thermal and zero-point expansion."]}, "run_times": {"this_property": ["r²SCAN+rVV10 single point with band energies, 6 runs (64 atoms, 16 k-points): from 7 s (bands at 1 k-point) to 1.9 min (bands at 320 k-points) on 16 vCPUs (AMD EPYC), summing to 5.4 min.", "BoltzTraP2, band interpolation and Boltzmann transport (64 atoms, 8 bands, 455 irreducible k-points): 3 s on 4 vCPUs (AMD EPYC).", "Together these used 87 vCPU-minutes."]}}